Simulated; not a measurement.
{"formula": "Zr3Ni4Ge2", "space_group": "P-62m", "property": "Bader charges", "method": {"name": "r²SCAN, with Bader's analysis of the density", "program": "our DFT code", "known_error": "In our tests on over 100 crystals, our DFT code's and VASP's mean charges of an element differed by 0.01 e in the median, and by about 0.3 e at most, in perchlorates, where our DFT code's match a calculation with all the electrons."}, "notes": ["Sites are numbered by element in the order of the structure's list, and are given only where an element's atoms differ by 0.05 e or more.", "A Bader charge is not an oxidation state: in a salt it's usually smaller, and in an alloy it also counts how the atoms share the space.", "Our own script averages the atoms' charges, and gives any maximum of the density on a bond between two like atoms of a non-metal or metalloid to those atoms.", "Electrons between the atoms, as in an electride, count as an atom's unless the density has a maximum there."], "caution": "The crystal's structure or ground state is in some doubt; see the notes after the results.", "structure": {"cell": {"a": 6.369, "c": 3.893}, "sites": [["Zr", "3f", 0.39, 0, 0], ["Ni", "1a", 0, 0, 0], ["Ni", "3g", 0.7664, 0, 0.5], ["Ge", "2d", "1/3", "2/3", 0.5]], "relaxed_in": "r²SCAN", "starting_structure": "a calculated one from the Alexandria database"}, "values": {"mean_charges_e": {"Zr": 1.57, "Ni": -0.55, "Ge": -1.26}, "charges_of_unlike_sites_e": {"Ni1": -0.7, "Ni2": -0.5}, "mean_basin_volumes_Å3": {"Zr": 13.8, "Ni": 14.0, "Ge": 19.7}}, "ground_state": {"method": "r²SCAN", "program": "our DFT code", "energy_above_hull_meV_per_atom": 68, "magnetic_order": "antiferromagnetic", "kind_of_order_is_decided_in_this_method": false}, "notes_on_the_results": {"notes": ["The remaining notes are on the crystal's structure and ground state.", "The magnetic order is undecided, since the lowest states are too close to rank with confidence. DFT often gives a metal weak moments that the real one lacks, so this one's may not be real."]}, "run_times": {"this_property": ["Our DFT code, r²SCAN single point with Bader charges (18 atoms, 416 k-points, spin-polarised): 4.8 min on 16 vCPUs (AMD EPYC)."]}}